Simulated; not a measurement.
{"formula": "Cu3ZnNi4O12", "space_group": "Im-3", "property": "magnetic ground state among collinear orders", "method": {"name": "r²SCAN+U (U = 3 eV on Cu and 2.4 eV on Ni)", "program": "dft", "known_error": "On oxides and halides with a U in our tests, it told rightly whether a magnet has a net moment or is an antiferromagnet in 158 of 184, missed measured ordered moments by 0.3 μB on average, and gave an order to 10 of 11 that really have none. Its competing phases and elements may have used any of our builds. Put on one zero, their energies agreed within 0.13 meV per atom in nine of ten, but about one magnetic run in fifty ended in another state."}, "notes": ["The moments are spins alone, and a site's is that within a sphere whose radius is about 0.4 of its atom's shortest bond.", "The polarisation is averaged over about 0.1 eV."], "caution": "Some of these results are doubtful; see the notes after them.", "structure": {"cell": {"a": 7.114}, "sites": [["Cu", "6b", 0, 0.5, 0.5], ["Zn", "2a", 0, 0, 0], ["Ni", "8c", 0.25, 0.25, 0.25], ["O", "24g", 0, 0.1726, 0.3061]], "relaxed_in": "r²SCAN+U (U = 3 eV on Cu and 2.4 eV on Ni)", "starting_structure": "a calculated one from the Alexandria database"}, "values": {"magnetic_order": "ferromagnetic", "kind_of_order_is_decided_in_this_method": true, "net_moment_μB_per_formula_unit": 3.0, "magnetisation_T": 0.19, "site_moments_μB": {"Cu": 0.09, "Ni": 0.98, "O": -0.11}, "spin_polarisation_at_fermi_level_percent": 100, "whole_band_gap_of_the_insulating_spin_eV": 1.13, "list_of_orders": [{"order": "parallel spins", "energy_meV_per_magnetic_atom": 0}, {"order": "spins opposed in 1/6 of the Ni–Ni pairs at 3.56 Å and 1/3 at 5.03 Å", "energy_meV_per_magnetic_atom": 45}, {"order": "spins opposed in 1/3 of the Ni–Ni pairs at 3.56 Å and half at 5.03 Å", "energy_meV_per_magnetic_atom": 91}, {"order": "spins opposed in 1/3 of the Ni–Ni pairs at 3.56 Å and 2/3 at 5.03 Å", "energy_meV_per_magnetic_atom": 99}, {"order": "spins opposed in all of the Ni–Ni pairs at 3.56 Å and none at 5.03 Å (0.7 μB on Ni)", "energy_meV_per_magnetic_atom": 311}]}, "ground_state": {"method": "r²SCAN+U", "program": "dft", "energy_above_hull_meV_per_atom": 156}, "notes_on_the_results": {"notes": ["By their coarse meshes of k-points, the list's energies can be several meV off.", "This is the lowest state found from 12 collinear starts. The list's distances and energies, per Ni, are from rougher runs with fewer k-points, on the structure relaxed from parallel spins. With the two compared states relaxed and with the full k-points, the best other state of short period (spins opposed in 1/3 of the pairs at 3.56 Å and 2/3 at 5.03 Å) lies 76 meV per Ni higher. An order that turns over less often, as with two layers up and two down, or unevenly, as with one spin in four, lies closer to parallel spins, at +44 meV per Ni with the full k-points, but isn't counted as the best other state. The list leaves out further states, from +208 up.", "The electrons with a U may settle in several states, and this is the lowest that a search found in this cell.", "It is a half-metal, with its gap in the minority spin.", "The crystal comes out as a metal with its U, which suits insulators: a U favours moments, and an order of charges or orbitals that would open a gap can be missed."]}}